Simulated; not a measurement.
{"formula": "PrAlGe", "space_group": "I4_1md", "property": "relaxed structure and formation energy", "method": {"name": "r²SCAN", "program": "our DFT code", "known_error": "On compounds of trivalent lanthanides with 4f in the core in our tests, it missed measured volumes by 1.5% and five formation enthalpies by 0.1 eV per atom on average. Its competing phases and elements may have used one too. Put on one zero, their energies agreed within 0.13 meV per atom in nine of ten, but about one magnetic run in fifty ended in another state."}, "notes": ["A learned potential took the relaxation's first steps, and DFT finished it. No distortion of lower symmetry was looked for, except any that an order of spins or orbitals brings, so the crystal may be unstable against one.", "The hull is built from a list of measured and predicted phases of these elements, in the same method. Most of those were relaxed by a learned potential and then loosely by DFT, which in a few left the potential's cell as it was.", "The states at the Fermi level are averaged over about 0.1 eV.", "The formation energy is relative to double hcp Pr, fcc Al and diamond Ge.", "Pr is calculated as trivalent, with its 4f electrons held in the core, so their moment and levels are left out. Its PAW file is pslibrary's, regenerated with an added f projector that was set by agreement with VASP.", "Holding 4f in the core leaves false steps in formation energy from one lanthanide to the next. The energy above the hull mostly cancels these steps. A frozen 4f shell overstates the lanthanides' contraction. In our r²SCAN tests against measured cells, insulators' volumes were typically 2% too large with Pr or Nd and 1 to 2% too small with Dy to Tm, against 0.5% too large with Y, La or Lu."], "values": {"formation_energy_eV_per_atom": -0.781, "energy_above_hull_meV_per_atom": 0, "band_gap_eV": 0.0, "states_at_fermi_level_per_eV_per_atom": 0.06, "unenhanced_sommerfeld_coefficient_mJ_per_K2_per_mol_of_atoms": 0.14, "density_g_per_cm3": 5.87, "volume_Å3_per_atom": 22.67, "magnetic_order_without_4f_moments": "none", "dimensions_of_bonding": 3, "is_polar": true, "nearest_neighbours_Å": {"Al–Ge": 2.45, "Pr–Al": 3.25}, "neighbours": {"Pr": "6 Al (2 at 3.25 and 4 at 3.28 Å) and 6 Ge at 3.27 Å", "Al": "3 Ge (1 at 2.45 and 2 at 2.48 Å) and 6 Pr (2 at 3.25 and 4 at 3.28 Å)", "Ge": "3 Al (1 at 2.45 and 2 at 2.48 Å) and 6 Pr at 3.27 Å"}, "lowest_mixture_of_other_formulas": [{"formula": "Pr3Al4Ge2", "space_group": "C2/m", "share_of_atoms": 0.6, "formation_energy_eV_per_atom": -0.692, "structure_is_from": "Alexandria"}, {"formula": "Pr2AlGe3", "space_group": "Pnma", "share_of_atoms": 0.4, "formation_energy_eV_per_atom": -0.737, "structure_is_by_analogy": true}], "energy_above_that_mixture_meV_per_atom": -70}, "measured": ["Measured at an unlisted temperature: a = 4.253 Å and c = 14.641 Å (Gladyshevskii et al., Journal of Alloys and Compounds 296, 265, 2000; COD 1521083). The relaxed volume is 2.7% larger. In the measured cell, the relaxed fractional coordinates put every atom within 0.02 Å of its measured place.", "The measured topological class is that of a semimetal whose bands touch, a magnetic Weyl semimetal, at 11 K, by angle-resolved photoemission, on a single crystal (Sanchez et al., arXiv:2006.14713, 2020).", "The measured magnetic order is ferromagnetic, at 1.6 K, by neutron diffraction, on a powder (Destraz et al., arXiv:2008.01476, 2020). The calculation holds the 4f electrons of Pr in the core, and so leaves out their moments.", "The measured net moment is 2.3 μB per formula unit, along c, at a low temperature, from the magnetisation, on a single crystal (Destraz et al., arXiv:2008.01476, 2020). The calculation holds the 4f electrons of Pr in the core, and so leaves out their moments.", "The measured ordered moment of its Pr atoms is 2.29 μB, at 1.6 K, by neutron diffraction, on a powder (Destraz et al., arXiv:2008.01476, 2020). The calculation holds the 4f electrons of Pr in the core, and so leaves out their moments.", "The measured Curie temperature is 16 K, by magnetic measurements, on a single crystal (Sanchez et al., Nature Communications, 2020). The calculation holds the 4f electrons of Pr in the core, and so leaves out their moments.", "The measured direction of the moments is along c, by magnetisation measurements, on a single crystal (Sanchez et al., Nature Communications, 2020). The calculation holds the 4f electrons of Pr in the core, and so leaves out their moments.", "The measured anomalous Hall conductivity is 367 S/cm, in size, with the magnetisation along c, at 2 K, from the Hall resistivity, on a single crystal (Destraz et al., arXiv:2008.01476, 2020). The calculation holds the 4f electrons of Pr in the core, and so leaves out their moments.", "Another published value of the anomalous Hall conductivity is about 680 S/cm, in size, magnetised along c, from Hall and longitudinal resistivities, on a single crystal (Meng et al., APL Materials, 2019). The calculation holds the 4f electrons of Pr in the core, and so leaves out their moments.", "A real order can be non-collinear, or repeat over a longer distance than any of the few arrangements that are calculated.", "A measured moment includes the orbital part, which a calculation without spin–orbit coupling leaves out.", "An ordered moment that is measured by neutrons includes the orbital part, and in an antiferromagnet is lowered by zero-point fluctuations of the spins, while a calculated one is the spin within a sphere.", "Measured: volume 22.07 Å³/atom (diffraction)."], "structure": {"cell": {"a": 4.301, "c": 14.702}, "sites": [["Pr", "4a", 0, 0, 0], ["Al", "4a", 0, 0, 0.416], ["Ge", "4a", 0, 0, 0.5825]], "relaxed_in": "r²SCAN", "before_relaxation": {"source": "a measured one from the Crystallography Open Database", "space_group": "I4_1md", "cell": {"a": 4.253, "c": 14.641}, "sites": [["Pr", "4a", 0, 0, 0], ["Al", "4a", 0, 0, 0.4143], ["Ge", "4a", 0, 0, 0.5829]]}}, "notes_on_the_results": {"notes": ["Learned potentials relaxed some other structures of this formula and put them higher, and DFT didn't calculate them. The nearest is in space group Cmcm, and is estimated to lie about 100 meV per atom higher.", "The relaxed crystal is itself among the listed phases, one from the Materials Project, and the Materials Project or the COD lists a sample in its space group.", "No lower state came from starting with parallel spins.", "It has no gap, as the valence and conduction bands overlap, by at least 0.22 eV."]}, "run_times": {"relaxation_and_ground_state": ["Our DFT code, r²SCAN single point, 5 runs (6 atoms): from 6 s (243 k-points, light settings) to 13 s (243 k-points, spin-polarised, light settings) on 4 vCPUs, summing to 53 s.", "Our DFT code, r²SCAN relaxation, 2 runs (6 atoms): 11 s (288 k-points, 4 steps) and 12 s (147 k-points, 5 steps) on 4 vCPUs.", "Our DFT code, r²SCAN single point with band energies, 3 runs (6 atoms, 400 k-points): from 12 s (bands at 50 k-points) to 22 s (bands at 172 k-points) on 4 vCPUs, summing to 47 s.", "Our DFT code, r²SCAN single point with band energies (6 atoms, 400 k-points, bands at 546 k-points): 14 s on 16 vCPUs (AMD EPYC).", "Together these used 12 vCPU-minutes."]}}